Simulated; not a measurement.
{"formula": "BaAuSn", "space_group": "Imm2", "property": "optical response and colour of a metal", "method": {"name": "r²SCAN", "program": "dft", "known_error": "In our tests on 21 metals, its reflectance near 633 nm missed the measured one by 4 percentage points in the median, but by 19 to 28 in copper, TiN and AuAl₂, and in an earlier test by 38 in VN."}, "notes": ["The spectrum is that of independent particles, without local fields or spin–orbit coupling. The free electrons' damping isn't calculated, but taken as 0.1 eV. The transitions between bands are smeared by 0.1 eV, and their lifetimes, which would smooth peaks and dips, are left out.", "A reflectance is a flat surface's at normal incidence, and the colour is that of its mirror reflection in daylight. They and ε are means over polarisations. The film is free-standing and has that mean ε, and the sunlight is AM1.5G. The sphere is far smaller than the wavelength, and a value for a range is a mean over photon energy.", "r²SCAN puts the filled d bands of Au too high, so any transitions from them begin too low, in a true metal by some tenths of an eV.", "The lowest plasmon is taken as the first energy at which ε₁ rises through zero with an ε₂ under 2, or under 5 if that zero is sharp. The strongest peak of energy loss can lie far higher. Over 8 eV ε₁ often grazes zero, so the plasmon can be many eV wide, and another zero could have counted. Its energy hasn't been tested against measurement."], "structure": {"cell": {"a": 4.988, "b": 8.27, "c": 8.548}, "sites": [["Ba", "2a", 0, 0, 0], ["Ba", "2b", 0, 0.5, 0.0798], ["Au", "4d", 0, 0.2234, 0.3755], ["Sn", "4d", 0, 0.3107, 0.7092]], "relaxed_in": "r²SCAN", "starting_structure": "a calculated one from the Open Quantum Materials Database"}, "values": {"unscreened_plasma_energy_of_free_electrons_eV": 2.2, "least_unscreened_plasma_energy_over_polarisations_eV": 1.83, "polarisation_of_plasmon_and_onset": "along a", "lowest_plasmon_eV": 10.55, "interband_onset_eV": null, "reflectance_percent": {"450 nm": 51, "550 nm": 52, "633 nm": 50, "650 nm": 49}, "permittivity_at_633_nm": {"ε1": 8.9, "ε2": 20}, "interband_ε2": {"0.5 eV": 18, "0.75 eV": 20, "1 eV": 18, "1.25 eV": 18, "1.5 eV": 18, "2 eV": 21, "3 eV": 12, "5 eV": 5.2}, "colour_CIELAB": {"L*": 77, "a*": -1, "b*": 1, "C*": 1}, "sunlight_absorbed_by_an_opaque_piece_percent": 51, "daylight_through_a_10_nm_film_percent": 22, "width_of_hyperbolic_range_eV": 0.0, "absorption_of_a_small_sphere_in_water_um2_per_um3": {"400 to 700 nm": 15, "700 to 1350 nm": 4.4}, "mean_interband_ε2_from_800_to_2500_nm": 18}, "ground_state": {"method": "r²SCAN", "program": "dft", "energy_above_hull_meV_per_atom": 0, "magnetic_order": "none"}, "notes_on_the_results": {"notes": ["The free electrons' plasma energy is 2.20 eV (2.6 along a, 1.8 along b and 2.1 along c). The plasmon is given for light polarised along a, where the crystal conducts best. That polarisation's ε₁ first rises through zero at 0.43 eV, but with an ε₂ of 32 that is too damped to count as a plasmon. The lowest zero that is sharp, or has little loss, is the plasmon at 10.55 eV.", "Up to 8 eV, the mean ε₂ of the transitions between bands has local peaks of 20 at 0.7 eV and 22 at 2.1 eV. For light polarised along a, the ε₂ of the transitions between bands is already over 1 at 0.3 eV, the lowest energy that is looked at, so no onset is given. A clear window, in which it stays under 1 just above the plasmon, is looked for only where the plasmon lies under 5 eV.", "At 633 nm, depending on the polarisation, it reflects 50% along a, 48% along b and 50% along c, a contrast of 3 points by the unrounded values.", "The absorption of a small sphere of it in water has no strong, clear peak between 0.5 and 5 eV, but rises to 90 μm² per μm³ by 5 eV. The sphere's plasmon needs ε₁ near −3.5 and a small ε₂.", "From 3.30 eV to 3.90 eV, ε₁ is negative for one polarisation and positive for another, and that is the widest of several such stretches. But to count as hyperbolic it has to be larger in size than ε₂ in both, and no such range is 0.05 eV wide. Within that stretch it comes nearest at 3.56 eV, where ε is 0.59 + 10i along a, 2.1 + 9.5i along b and −3.2 + 11i along c."]}, "run_times": {"this_property": ["r²SCAN single point with independent-particle optics (6 atoms, 360 k-points, 103 bands, k·p interpolation between the k-points): 98 s on 4 vCPUs (AMD EPYC)."]}}